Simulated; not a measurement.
{"formula": "Mg3Ag4Al", "space_group": "R-3m", "property": "electric field gradients and quadrupole couplings", "method": {"name": "r²SCAN", "program": "dft", "known_error": "In our tests on 74 crystals, 83 quadrupole couplings of various elements lay typically 10% from the measured ones, and within 25% four times in five, though small ones can be far off."}, "notes": ["The gradients are for atoms at rest. Vzz is the tensor's principal value of largest size. A coupling is the size of eQVzz/h, for the isotope's tabulated quadrupole moment Q (Stone, IAEA, INDC(NDS)-0833, 2021). A site's number counts its element's sites in the structure's order."], "caution": "Some of these results are doubtful; see the notes after them.", "structure": {"cell": {"a": 4.614, "c": 22.659}, "sites": [["Mg", "3a", 0, 0, 0], ["Mg", "6c", 0, 0, 0.2504], ["Ag", "6c", 0, 0, 0.1273], ["Ag", "6c", 0, 0, 0.3779], ["Al", "3b", 0, 0, 0.5]], "relaxed_in": "r²SCAN", "starting_structure": "a calculated one, made by putting other elements into a structure from the Materials Project or the Crystallography Open Database and relaxing it with the learned potential PET-OMat"}, "values": {"sites": {"Mg1": {"Vzz_1e21_V_per_m2": -0.14, "asymmetry": 0.0, "isotope": "25Mg", "quadrupole_coupling_size_MHz": 0.678, "highest_NQR_line_MHz": 0.203}, "Mg2": {"Vzz_1e21_V_per_m2": 0.02}, "Ag1": {"Vzz_1e21_V_per_m2": 0.99, "asymmetry": 0.0}, "Ag2": {"Vzz_1e21_V_per_m2": -1.37, "asymmetry": 0.0}, "Al": {"Vzz_1e21_V_per_m2": 0.09, "asymmetry": 0.0, "Vzz_axis": "along c (towards a neighbouring Ag)", "isotope": "27Al", "quadrupole_coupling_size_MHz": 0.323, "highest_NQR_line_MHz": 0.097}}}, "ground_state": {"method": "r²SCAN", "program": "dft", "energy_above_hull_meV_per_atom": 3, "magnetic_order": "none"}, "notes_on_the_results": {"notes": ["At Al, a coarser mesh of k-points changes the gradient by 8%.", "By Löwdin's projections, Al's p orbital along the axis of Vzz holds 1.08 electrons, and the two across it 1.09 each on average. These counts move charge from anions to cations, so they compare only between sites with like neighbours, and to about 0.03 electron. In our tests an imbalance of under 0.2 electron followed the gradient poorly.", "At Mg1, Mg2, Ag1 and Ag2, a coarser mesh of k-points may change the gradient by up to a quarter, or by 0.04 × 10²¹ V/m² where it is small.", "At Mg2 the asymmetry comes out as 0.00, and 25Mg's coupling and highest NQR line as 0.075 and 0.023 MHz. Only Vzz is given as a value, and it shows only that the gradient is near zero, since in a metal so small a one may be mostly the k-mesh's noise."]}, "run_times": {"this_property": ["r²SCAN single point with electric field gradients (8 atoms, 2,916 k-points): 11 s on 16 vCPUs (AMD EPYC).", "r²SCAN single point with electric field gradients (8 atoms, 1,372 k-points): 17 s on 4 vCPUs (AMD EPYC).", "r²SCAN single point (8 atoms, 864 k-points): 20 s on 4 vCPUs (AMD EPYC).", "Together these used 5.4 vCPU-minutes."]}}